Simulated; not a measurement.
{"formula": "YCrI6", "space_group": "C2", "property": "relaxed structure and formation energy", "method": {"name": "r²SCAN+U+rVV10 (U = 1 eV on Cr)", "program": "our DFT code", "known_error": "On oxides and halides with a U in our tests, it missed measured formation enthalpies by 0.03 eV per atom and volumes by 2% on average. Its competing phases and elements may have used any of our builds. Put on one zero, their energies agreed within 0.13 meV per atom in nine of ten, but about one magnetic run in fifty ended in another state."}, "notes": ["The values with spin–orbit coupling rest on a further run, with no atom moved and the spins started along c. All the others leave it out. In our tests on six compounds, our DFT code and VASP differed by 0.01 eV per atom on average in the coupling's effect on the formation energy.", "The hull is built from a list of measured and predicted phases of these elements, in the same method. Most of those were relaxed by a learned potential and then loosely by DFT, which in a few left the potential's cell as it was.", "The energies of the metals with a U, and of O₂, F₂ and Cl₂, each have a shift that is fitted to measured formation enthalpies.", "A label such as I1 counts that element's sites, in the structure's order.", "Through its 6 I, Y shares edges with 3 Cr. Through its 6 I, Cr shares edges with 3 Y.", "Our list of phases has no other structure of this formula, so none was compared.", "In our tests on five chlorides and bromides, the gap in r²SCAN with a U was up to 1.5 eV too narrow.", "With spin–orbit coupling a gap in r²SCAN+U+rVV10 is usually too narrow, so it needn't be nearer the real one than the gap without.", "r²SCAN+U+rVV10 can choose the wrong magnetic order, or give one to a crystal that really has none."], "caution": "Some of these results are doubtful; see the notes after them.", "values": {"formation_energy_eV_per_atom": -1.067, "energy_above_hull_meV_per_atom": 28, "band_gap_eV": 1.2, "gap_is_direct": false, "least_direct_gap_eV": 1.43, "density_g_per_cm3": 4.86, "volume_Å3_per_atom": 38.58, "magnetic_order": "ferromagnetic", "kind_of_order_is_decided_in_this_method": false, "net_moment_μB_per_formula_unit": 3.0, "formation_energy_with_spin_orbit_eV_per_atom": -1.051, "band_gap_with_spin_orbit_eV": 0.96, "dimensions_of_bonding": 2, "is_polar": true, "nearest_neighbours_Å": {"Cr–I": 2.76, "Y–I": 3.0}, "neighbours": {"Y": "6 I (2 at 3.00 and 4 at 3.01 Å) [YI₆ octahedron, angles 83 to 93°]", "Cr": "6 I (2 at 2.76, 2 at 2.77 and 2 at 2.78 Å) [CrI₆ octahedron]", "I1": "1 Cr at 2.78 Å and 1 Y at 3.01 Å", "I2": "1 Cr at 2.76 Å and 1 Y at 3.00 Å", "I3": "1 Cr at 2.77 Å and 1 Y at 3.01 Å"}, "lowest_mixture_of_other_formulas": [{"formula": "CrI3", "space_group": "P3_112", "share_of_atoms": 0.5, "formation_energy_eV_per_atom": -0.566, "structure_is_from": "the Materials Project"}, {"formula": "YI3", "space_group": "R-3", "share_of_atoms": 0.5, "formation_energy_eV_per_atom": -1.624, "structure_is_from": "the Materials Project"}], "energy_above_that_mixture_meV_per_atom": 28}, "structure": {"cell": {"a": 7.235, "b": 12.521, "c": 7.213, "beta": 109.17}, "sites": [["Y", "2a", 0, 0, 0], ["Cr", "2a", 0, 0.3327, 0], ["I", "4c", 0.233, 0.1791, 0.246], ["I", "4c", 0.2303, 0.3317, 0.7613], ["I", "4c", 0.2322, 0.487, 0.2431]], "relaxed_in": "r²SCAN+U+rVV10 (U = 1 eV on Cr)", "before_relaxation": {"source": "a calculated one from the Open Quantum Materials Database", "space_group": "C2", "cell": {"a": 7.388, "b": 12.794, "c": 7.56, "beta": 108.5}, "sites": [["Y", "2a", 0, 0, 0], ["Cr", "2a", 0, 0.3326, 0], ["I", "4c", 0.2168, 0.18, 0.2333], ["I", "4c", 0.2276, 0.3362, 0.7729], ["I", "4c", 0.2311, 0.4808, 0.2304]]}}, "notes_on_the_results": {"notes": ["DFT reaches this structure both by itself and after a learned potential has taken the relaxation's first steps. No distortion of lower symmetry was looked for, except any that an order of spins or orbitals brings, so the crystal may be unstable against one.", "The strongest bonds, judged by their lengths, form layers, and the shortest contact between those is I–I at 4.13 Å.", "The formation energy is relative to hcp Y (ferromagnetic in r²SCAN+rVV10, unlike the real metal; the moments lower that metal by about 40 meV per Y atom), Cr's fitted energy and solid I₂.", "The magnetic order is undecided, since the lowest states are too close to rank with confidence.", "The gap depends on the order: in r²SCAN+U+rVV10 and on the same k-points, another state, with opposed spins and no net moment, has a gap that is 0.19 eV wider.", "Occupations of the d shells' natural orbitals, out of 1 for each spin, with U = 1 eV on Cr: Cr, majority 0.99 × 3, 0.52 × 2 and minority 0.24 × 2, 0.06 × 3.", "The band gap is indirect, from the zone-boundary point k = (0, 1, 0) to the zone-boundary point k = (0, 1, 0.5). Both edges of the gap belong to the majority spin. The least direct gap within one spin lies at the zone-boundary point k = (0, 1, 0). Here k is in the reciprocal axes of the conventional cell."]}, "run_times": {"relaxation_and_ground_state": ["The learned potential PET-OMat, first guess at the structure, which DFT may not use (8 atoms): 10 s on 4 vCPUs (AMD EPYC).", "Our DFT code, r²SCAN+U+rVV10 single point, 12 runs (spin-polarised): from 18 s (8 atoms, 3×3×3 k-mesh, light settings) to 61 s (16 atoms, 12 k-points, light settings) on 4 vCPUs (Intel Xeon), summing to 6.3 min.", "Our DFT code, r²SCAN+U+rVV10 single point, 3 runs (spin-polarised, light settings): from 19 s (16 atoms, 18 k-points) to 75 s (32 atoms, 12 k-points) on 16 vCPUs (Intel Xeon), summing to 1.9 min.", "Our DFT code, r²SCAN+U+rVV10 relaxation, 7 runs (spin-polarised): from 12 s (8 atoms, 36 k-points, 4 steps) to 4.1 min (32 atoms, 48 k-points, 2 steps) on 16 vCPUs, summing to 7.3 min.", "Our DFT code, r²SCAN+U+rVV10 single point with band energies, 3 runs (8 atoms, 192 k-points, spin-polarised): from 12 s (bands at 11 k-points) to 47 s (bands at 83 k-points) on 16 vCPUs, summing to 76 s.", "Our DFT code, r²SCAN+U+rVV10 single point with band energies (8 atoms, 3×3×3 k-mesh, bands at 13 k-points, spin-polarised): 34 s on 4 vCPUs (Intel Xeon).", "Our DFT code, r²SCAN+U+rVV10+SOC single point with band energies, 2 runs (8 atoms, 3×3×3 k-mesh): 25 s (bands at 13 k-points) and 28 s (with a search for the band edges over many further k-points) on 16 vCPUs (Intel Xeon).", "Together these used 3.5 vCPU-hours."]}}